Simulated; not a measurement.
{"formula": "AcFeN2", "space_group": "P3_121", "property": "magnetic ground state among collinear orders", "method": {"name": "r²SCAN", "program": "dft", "known_error": "On insulators without a U in our tests, it told rightly whether a magnet has a net moment or is an antiferromagnet in 124 of 135, missed measured ordered moments by 0.4 μB on average, and gave an order to 9 of 22 that really have none."}, "notes": ["The moments are spins alone, and a site's is that within a sphere whose radius is about 0.4 of its atom's shortest bond.", "The values with spin–orbit coupling rest on a further run, with no atom moved and the spins started along c. All the others leave it out."], "caution": "Some of these results are doubtful; see the notes after them.", "values": {"magnetic_order": "antiferromagnetic", "kind_of_order_is_decided_in_this_method": true, "net_moment_μB_per_formula_unit": 0.0, "site_moments_μB": {"Fe": [3.0, -3.0]}, "with_spin_orbit": {"sizes_of_spin_moments_μB": {"Fe": 2.99}}, "without_it_on_the_same_k_points": {"sizes_of_spin_moments_μB": {"Fe": 3.0}}, "list_of_orders": [{"order": "the ground state's order (spins opposed in all of the Fe–Fe pairs at 3.71 Å and all at 4.76 Å)", "energy_meV_per_magnetic_atom": -804}, {"order": "spins opposed in 2/3 of the Fe–Fe pairs at 3.71 Å and none at 4.76 Å", "energy_meV_per_magnetic_atom": -556}, {"order": "spins opposed in 2/3 of the Fe–Fe pairs at 3.71 Å and 2/3 at 4.76 Å", "energy_meV_per_magnetic_atom": -540}, {"order": "spins opposed in 1/3 of the Fe–Fe pairs at 3.71 Å and 1/3 at 4.76 Å", "energy_meV_per_magnetic_atom": -287}, {"order": "parallel spins", "energy_meV_per_magnetic_atom": 0}]}, "structure": {"cell": {"a": 5.764, "c": 6.602}, "sites": [["Fe", "3a", 0.4225, 0, "1/3"], ["Ac", "3b", 0.3477, 0, "5/6"], ["N", "6c", 0.1332, 0.699, 0.4602]], "relaxed_in": "r²SCAN", "starting_structure": "a calculated one from the Alexandria database"}, "ground_state": {"method": "r²SCAN", "program": "dft", "energy_above_hull_meV_per_atom": 0}, "notes_on_the_results": {"notes": ["By their coarse meshes of k-points, the list's energies can be several meV off.", "Spins are opposed in all of the Fe–Fe pairs at 3.71 Å and in all at 4.76 Å. The spins form alternating (001) layers, 2.2 Å apart. The pairs that N bridges at over 140° are Fe–N–Fe at 3.71 Å (150°), all opposed.", "This is the lowest state found from 22 collinear starts. The list's distances and energies, per Fe, are from rougher runs with fewer k-points, on one structure close to the final one. With the two compared states relaxed and with the full k-points, this state lies 705 meV per Fe below parallel spins. The list leaves out further states, from −284 up. In the list, the states at −540, −287 and 0 are metals.", "Without a U, the gap in r²SCAN of a compound with moments on an open d shell can be several times too narrow."]}}